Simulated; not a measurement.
{"material": "amorphous Hf₇₃Si₂₇ oxide", "family": "amorphous high-κ oxides", "design": {"base": "Hf", "second": "Si", "second_percent": 27, "third": null, "third_percent": 0, "fourth": null, "fourth_percent": 0, "nitrogen": 0}, "nominal_atomic_percent": {"Hf": 24.33, "O": 66.67, "Si": 9.0}, "method": "One cell of this glass, which learned potentials quenched from the melt and DFT then relaxed. One cell's values scatter about the glass's. Springs kept the hot anions from pairing. So fast a quench leaves more disorder than a real glass has, and the composition may really crystallise or unmix. VASP then calculated the cells in r²SCAN+rVV10 at one k-point, without spin. A cell counts as relaxed if no force is over 0.15 eV/Å. A learned potential proposes how the ions follow a strain or a field, and directions in which it slides are pinned. That can leave one cell's modulus a fifth too high. The moduli are Voigt's averages, an upper bound. Neighbours are counted within 1.32 times the cation's usual distance to its three nearest anions, and their means are over the cations. The mean bond length averages each kind of bond's median. The formation energy is from the elements' crystals and molecules, whose runs had their own cutoff and k-meshes, with no correction. The electrons' responses are plain r²SCAN's. The spectrum is of independent electrons on a finer mesh, with the empty bands raised by HSE06's shift. Tauc's line is fitted where α is 30,000 to 200,000 per cm, and no gap is given where it ends well below the cells' lowest transitions. The index is at 633 nm, from ε∞ in a finite field, with that spectrum's dispersion.", "check_against_measurements": {"summary": "Against measurements on dense films and bulk glasses of oxides and oxynitrides, this method's mean error, and its root-mean-square error in a change, were: density 1% low and 5% (45 cases); Young's modulus 18% low and 21% (29 cases); index 1% high and 3% (34 cases); dielectric constant κ 3% low and 37% (76 cases); Tauc gap 13% low and 23% (31 cases, and 1 with no value). Over amorphous materials of all sorts, they were 1% high and 2% for 50 bond lengths, and 1% high and 13% for 53 coordination numbers. No formation energy or thermal conductivity was compared.", "properties": {"density": {"bar": "met", "least_change_taken_as_resolved": "12%"}, "Young's modulus": {"bar": "missed, with an error in a change of 21% (23% among films), against a bar of 11% and 64% for predicting no change", "least_change_taken_as_resolved": "26%"}, "refractive index": {"bar": "missed, with an error in a change of 4.1% among films, against a bar of 3.5% and 19% for predicting no change", "least_change_taken_as_resolved": "7%"}, "dielectric constant κ": {"bar": "missed, with an error in a change of 37% (45% among films), against a bar of 15% and 90% for predicting no change", "least_change_taken_as_resolved": "57%"}, "Tauc gap": {"bar": "missed, with an error in a change of 23%, against a bar of 9% and 39% for predicting no change", "least_change_taken_as_resolved": "26%"}, "mean bond length": {"bar": "missed, with an error in a change of 2.7% among films, against a bar of 2% and 22% for predicting no change", "least_change_taken_as_resolved": "4%"}, "mean coordination number": {"bar": "missed, with an error in a change of 13% (15% among films), against a bar of 10% and 69% for predicting no change", "least_change_taken_as_resolved": "17%"}}}, "atoms_in_the_cell": {"Hf": 24, "O": 66, "Si": 9}, "density_g_per_cm3": 7.177, "youngs_modulus_gpa": 107.978, "mean_coordination": 5.515, "mean_bond_length_angstrom": 2.006, "formation_energy_ev_per_atom": -3.49, "static_dielectric_constant": 12.539, "refractive_index": 1.897, "tauc_gap_ev": 5.812, "bulk_modulus_gpa": 89.932, "shear_modulus_gpa": 41.533, "electronic_dielectric_constant": 3.511, "hse06_gap_between_levels_at_gamma_ev": 5.732, "failures": [], "structure_from_the_learned_potential": {"cubic_cell_side_angstrom": 10.928, "positions_angstrom": {"Hf": [[5.9, 3.008, 1.515], [5.629, 7.489, 0.628], [2.931, 3.569, 5.89], [3.319, 5.118, 0.951], [9.467, 0.739, 7.776], [6.834, 1.389, 9.524], [10.753, 7.582, 2.934], [8.373, 5.194, 3.183], [9.593, 9.915, 0.149], [4.502, 9.801, 8.709], [0.026, 8.503, 8.705], [9.224, 5.715, 10.654], [4.985, 5.906, 3.659], [0.65, 3.42, 9.46], [3.237, 1.525, 0.017], [7.715, 8.69, 2.871], [6.779, 5.83, 6.512], [3.288, 6.795, 6.819], [2.265, 9.069, 0.774], [9.091, 8.125, 5.861], [5.728, 10.763, 1.227], [7.495, 9.024, 8.622], [1.672, 0.465, 8.216], [10.344, 2.129, 4.307]], "O": [[0.444, 8.948, 10.808], [8.826, 5.571, 6.134], [4.293, 8.147, 7.727], [4.374, 9.209, 0.881], [10.804, 10.529, 9.062], [1.971, 0.171, 1.125], [1.501, 8.416, 2.422], [0.654, 1.557, 2.908], [1.796, 4.78, 2.188], [6.402, 3.467, 10.168], [8.232, 10.778, 9.718], [8.789, 7.272, 3.993], [1.297, 2.416, 0.383], [8.063, 2.045, 8.155], [10.025, 3.962, 10.524], [9.117, 9.591, 7.32], [6.005, 5.187, 8.191], [6.607, 10.489, 3.099], [3.532, 10.754, 7.127], [4.46, 1.219, 1.705], [1.223, 3.588, 4.663], [10.113, 1.126, 5.989], [6.976, 1.333, 0.662], [10.33, 7.166, 7.234], [7.091, 9.07, 0.966], [2.934, 4.856, 7.272], [10.831, 8.744, 4.796], [6.738, 1.004, 5.428], [8.078, 9.637, 4.774], [6.768, 5.214, 4.478], [7.346, 7.715, 6.944], [4.658, 4.36, 2.478], [4.958, 0.549, 10.134], [6.495, 7.102, 2.58], [0.052, 4.57, 7.815], [4.249, 0.873, 4.657], [2.663, 10.219, 9.61], [3.044, 5.231, 4.501], [6.162, 2.36, 3.393], [7.435, 4.292, 1.743], [0.454, 6.059, 4.023], [0.128, 1.865, 8.341], [2.49, 7.09, 0.075], [1.015, 9.556, 7.083], [5.006, 6.494, 5.685], [4.879, 3.126, 5.655], [0.028, 6.584, 9.954], [5.872, 8.494, 9.698], [9.463, 3.799, 3.869], [10.249, 0.703, 0.783], [9.585, 6.274, 1.723], [2.544, 2.042, 9.086], [2.227, 7.771, 5.516], [6.297, 10.627, 8.135], [9.503, 9.083, 2.047], [4.037, 3.301, 0.343], [2.129, 10.317, 4.859], [2.058, 4.862, 10.039], [7.165, 6.104, 10.62], [4.144, 6.756, 1.977], [4.839, 5.762, 10.529], [2.21, 1.649, 6.273], [8.801, 1.023, 3.625], [8.698, 5.616, 8.665], [1.845, 7.261, 8.45], [9.076, 8.319, 9.719]], "Si": [[7.607, 0.23, 4.292], [1.553, 4.93, 3.766], [1.325, 9.083, 5.543], [3.099, 0.402, 5.658], [9.783, 5.581, 7.483], [0.712, 1.239, 1.359], [6.148, 5.044, 9.797], [5.523, 1.916, 4.777], [1.637, 6.407, 9.81]]}}, "structure_relaxed_by_dft": {"cubic_cell_side_angstrom": 10.897, "positions_angstrom": {"Hf": [[5.895, 3.021, 1.502], [5.616, 7.477, 0.622], [2.921, 3.554, 5.886], [3.298, 5.113, 0.953], [9.426, 0.72, 7.777], [6.808, 1.401, 9.482], [10.739, 7.574, 2.917], [8.372, 5.191, 3.176], [9.533, 9.866, 0.152], [4.485, 9.776, 8.692], [0.015, 8.468, 8.682], [9.184, 5.697, 10.619], [4.965, 5.92, 3.643], [0.654, 3.4, 9.43], [3.229, 1.535, 0.03], [7.705, 8.681, 2.862], [6.751, 5.795, 6.475], [3.281, 6.762, 6.817], [2.257, 9.04, 0.77], [9.069, 8.069, 5.836], [5.718, 10.739, 1.216], [7.468, 8.991, 8.566], [1.649, 0.448, 8.197], [10.333, 2.115, 4.323]], "O": [[0.426, 8.905, 10.8], [8.804, 5.583, 6.078], [4.288, 8.105, 7.735], [4.367, 9.189, 0.861], [10.765, 10.484, 9.059], [1.964, 0.168, 1.124], [1.54, 8.385, 2.44], [0.659, 1.544, 2.912], [1.775, 4.765, 2.19], [6.38, 3.477, 10.132], [8.209, 10.754, 9.655], [8.767, 7.251, 3.96], [1.289, 2.414, 0.39], [8.033, 2.059, 8.119], [9.995, 3.948, 10.488], [9.122, 9.53, 7.31], [5.937, 5.193, 8.156], [6.593, 10.474, 3.087], [3.525, 10.713, 7.106], [4.453, 1.228, 1.706], [1.202, 3.561, 4.661], [10.094, 1.092, 5.993], [6.965, 1.339, 0.647], [10.314, 7.128, 7.212], [7.113, 9.079, 0.946], [2.929, 4.822, 7.284], [10.802, 8.712, 4.781], [6.729, 1.011, 5.426], [8.049, 9.599, 4.771], [6.742, 5.213, 4.441], [7.314, 7.681, 6.913], [4.651, 4.374, 2.46], [4.939, 0.544, 10.105], [6.477, 7.103, 2.561], [0.059, 4.53, 7.764], [4.243, 0.902, 4.65], [2.642, 10.163, 9.585], [3.027, 5.202, 4.498], [6.159, 2.377, 3.384], [7.428, 4.312, 1.717], [0.425, 6.037, 4.032], [0.109, 1.843, 8.342], [2.479, 7.067, 0.074], [1.011, 9.529, 7.065], [4.99, 6.49, 5.668], [4.89, 3.146, 5.669], [0.022, 6.556, 9.915], [5.865, 8.485, 9.68], [9.422, 3.77, 3.878], [10.209, 0.685, 0.78], [9.575, 6.262, 1.705], [2.533, 2.027, 9.064], [2.236, 7.743, 5.505], [6.275, 10.596, 8.091], [9.499, 9.062, 2.06], [4.035, 3.303, 0.333], [2.131, 10.286, 4.834], [2.055, 4.837, 10.018], [7.137, 6.109, 10.564], [4.118, 6.765, 1.97], [4.814, 5.765, 10.505], [2.19, 1.638, 6.265], [8.798, 1.007, 3.62], [8.669, 5.574, 8.616], [1.844, 7.23, 8.418], [9.031, 8.274, 9.699]], "Si": [[7.592, 0.229, 4.287], [1.528, 4.91, 3.77], [1.326, 9.055, 5.524], [3.093, 0.405, 5.64], [9.761, 5.547, 7.436], [0.699, 1.229, 1.36], [6.112, 5.048, 9.756], [5.525, 1.939, 4.774], [1.63, 6.378, 9.777]]}}, "run_times": ["melt and quench on the learned potential PET-MAD-S 1.6, 4 runs (99 to 102 atoms): 4,210 to 7,754 s each on 4 vCPUs (AMD EPYC, Intel Xeon).", "r²SCAN+rVV10 relaxation in VASP, 6 runs (99 to 102 atoms): 311 to 1,944 s each on 16 vCPUs (AMD EPYC, Intel Xeon).", "r²SCAN response to a field in VASP, 4 runs (99 to 102 atoms): 719 to 2,258 s each on 16 vCPUs (AMD EPYC, Intel Xeon).", "r²SCAN+rVV10 force constants in VASP, 4 runs (99 to 102 atoms): 598 to 860 s each on 16 vCPUs (AMD EPYC, Intel Xeon).", "r²SCAN+rVV10 elastic constants in VASP, 5 runs (99 to 102 atoms): 877 to 1,392 s each on 16 vCPUs (AMD EPYC, Intel Xeon).", "HSE06 levels in VASP, 4 runs (99 to 102 atoms): 152 to 245 s each on 16 vCPUs (AMD EPYC, Intel Xeon).", "r²SCAN optical spectrum in VASP, 4 runs (99 to 102 atoms): 516 to 1,072 s each on 16 vCPUs (AMD EPYC, Intel Xeon).", "melt and quench on the learned potential PET-MAD-S 1.6 (with VASP's single points, to correct its pressure), 2 runs (99 atoms): 3,587 to 3,646 s each on 4 vCPUs (Intel Xeon).", "r²SCAN+rVV10 elastic constants in VASP, with no result: 1,846 s on 16 vCPUs (AMD EPYC)."]}